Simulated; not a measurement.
{"material": "amorphous Si₀.₈Zr₀.₂O₂ on monolayer MoS₂", "family": "amorphous insulators on monolayer channels", "design": {"channel": "MoS2", "host": "Si", "guest": "Zr", "share": 0.2, "nitrogen": 0}, "what": "one cell of amorphous Si₀.₈Zr₀.₂O₂", "formula": "Zr7O70Si28", "method": "Quenched from the melt with the learned potential PET-MAD, which also gave the vibrations, and relaxed with its cell in r²SCAN (our DFT code). The gap with vibrations is from one snapshot, so its difference from the gap at rest is noisy. A gap is at Γ. It passes over one filled level for every 20 anions, and up to as many empty ones that are spread over fewer than ten atoms. The optical permittivity is from r²SCAN in VASP.", "check_against_measurements": {"summary": "This method failed its check, against 20 barriers for holes by photoemission on MoS₂ and WS₂ of one or more layers. A change of insulator was 1.31 eV off (root mean square), where 0.5 was allowed and predicting no change gives 1.28. The values were 1.0 eV off, and the worst, one each of TiO₂ and ZnO, 2.5 eV. Three changes of channel on silica were 0.95 eV off, against 0.57. Six conduction edges by internal photoemission were from 0.4 eV too low to 1.4 eV too high. These figures are from before hydrogen was tethered to the anions in the melt. The channel's gap, which the barrier for electrons subtracts, is unchecked, as are the density, the permittivity and the bonds.", "properties": {}}, "caveats": ["By our own rule, a cell is partly crystallised if its cations' strongest Bragg peak is over half a perfect crystal's. Glassy ones have 0.15 to 0.4 of it, and some lie between.", "The hybrid's gaps of these glasses can miss those of real films by about 2 eV either way. Silica's is 9.9 eV against a measured 8.9 (Afanas'ev and Stesmans, 2000)."], "quench_ps": 13.8, "partly_crystallised": false, "density_g_cm3": 2.663, "optical_permittivity_zz": 2.408, "gap_ev": {"r2scan": 5.543, "hse06": 6.689, "dielectric_dependent_pbe0": 9.404, "dielectric_dependent_pbe0_with_vibrations": 8.656}, "cations": {"Si": {"anions_around": 4.036, "median_bond_angstrom": 1.619}, "Zr": {"anions_around": 4.857, "median_bond_angstrom": 1.999}}, "largest_force_left_ev_angstrom": 0.026, "structure_from_learned_potential": {"lattice_angstrom": [[11.646, 0.0, 0.0], [0.0, 11.646, 0.0], [0.0, 0.0, 11.646]], "sites_fractional": [["O", 0.4347, 0.8552, 0.7064], ["O", 0.5312, 0.6625, 0.614], ["O", 0.0476, 0.9109, 0.9264], ["O", 0.4133, 0.1774, 0.6615], ["O", 0.6422, 0.9817, 0.8693], ["O", 0.412, 0.0031, 0.8716], ["O", 0.2669, 0.5179, 0.8777], ["Zr", 0.2044, 0.8162, 0.4237], ["Si", 0.0022, 0.0262, 0.2448], ["O", 0.7892, 0.2819, 0.917], ["Si", 0.548, 0.2145, 0.6393], ["O", 0.5527, 0.3061, 0.5323], ["O", 0.1433, 0.1119, 0.925], ["Zr", 0.0612, 0.6842, 0.6641], ["Zr", 0.5453, 0.4895, 0.5996], ["O", 0.7514, 0.3891, 0.1129], ["Si", 0.3415, 0.9266, 0.7799], ["O", 0.0566, 0.6929, 0.8697], ["O", 0.8923, 0.7418, 0.0894], ["O", 0.6253, 0.9077, 0.393], ["Si", 0.6719, 0.4111, 0.2234], ["Si", 0.5326, 0.0452, 0.9272], ["Si", 0.2936, 0.4158, 0.9662], ["O", 0.8141, 0.5126, 0.9359], ["O", 0.6035, 0.2974, 0.2628], ["O", 0.2189, 0.6356, 0.7015], ["Si", 0.4917, 0.9099, 0.1451], ["O", 0.4244, 0.1464, 0.3932], ["O", 0.6258, 0.7687, 0.7925], ["O", 0.4016, 0.3441, 0.9193], ["Si", 0.2571, 0.8375, 0.1248], ["O", 0.9777, 0.4333, 0.2952], ["O", 0.31, 0.4675, 0.0925], ["O", 0.0099, 0.0608, 0.1085], ["Zr", 0.8629, 0.2241, 0.78], ["O", 0.5505, 0.181, 0.9122], ["Si", 0.9482, 0.9218, 0.8036], ["O", 0.1881, 0.3262, 0.9607], ["O", 0.1202, 0.9463, 0.4884], ["Si", 0.6972, 0.0528, 0.5999], ["O", 0.7901, 0.7803, 0.2922], ["O", 0.3911, 0.483, 0.6798], ["O", 0.5784, 0.5132, 0.2048], ["Zr", 0.9348, 0.62, 0.9805], ["Si", 0.8813, 0.1491, 0.4271], ["Si", 0.5162, 0.579, 0.3118], ["Si", 0.2795, 0.1436, 0.658], ["O", 0.2674, 0.0108, 0.6995], ["O", 0.832, 0.8523, 0.8442], ["O", 0.3374, 0.3772, 0.2972], ["Zr", 0.4704, 0.9831, 0.4214], ["O", 0.1089, 0.7022, 0.5056], ["Si", 0.9109, 0.7693, 0.2261], ["Si", 0.1407, 0.2382, 0.8649], ["O", 0.7546, 0.4612, 0.3233], ["O", 0.5133, 0.4921, 0.4232], ["O", 0.0168, 0.533, 0.0942], ["O", 0.3844, 0.5982, 0.2694], ["O", 0.8641, 0.3503, 0.6714], ["O", 0.6066, 0.8367, 0.1745], ["O", 0.1817, 0.7525, 0.0405], ["O", 0.9308, 0.5752, 0.6921], ["Si", 0.0387, 0.541, 0.2326], ["Si", 0.5056, 0.7353, 0.7271], ["O", 0.0017, 0.1443, 0.4971], ["O", 0.247, 0.8422, 0.8415], ["O", 0.435, 0.9621, 0.2574], ["O", 0.7117, 0.507, 0.6344], ["O", 0.9853, 0.8871, 0.2473], ["O", 0.6095, 0.4075, 0.9392], ["Si", 0.6537, 0.8066, 0.3034], ["Zr", 0.4723, 0.3006, 0.3701], ["O", 0.4233, 0.6608, 0.8115], ["O", 0.2146, 0.2277, 0.7473], ["O", 0.9853, 0.6627, 0.2771], ["O", 0.0132, 0.2733, 0.8347], ["O", 0.2092, 0.9631, 0.0805], ["O", 0.8913, 0.0857, 0.3032], ["Si", 0.1027, 0.0198, 0.0151], ["O", 0.9185, 0.0532, 0.7842], ["O", 0.1733, 0.536, 0.2599], ["Si", 0.1197, 0.0806, 0.4593], ["O", 0.7908, 0.0786, 0.5038], ["Si", 0.8707, 0.4147, 0.3817], ["O", 0.8945, 0.4863, 0.4962], ["O", 0.5524, 0.3233, 0.7397], ["O", 0.6862, 0.1653, 0.6878], ["O", 0.2216, 0.1468, 0.5294], ["O", 0.5285, 0.0125, 0.0601], ["Si", 0.7031, 0.8826, 0.7947], ["Si", 0.3011, 0.4914, 0.2292], ["Si", 0.8475, 0.4814, 0.6283], ["Si", 0.1422, 0.7926, 0.9146], ["O", 0.114, 0.0761, 0.3157], ["Si", 0.5282, 0.3137, 0.8775], ["O", 0.0156, 0.8485, 0.7097], ["O", 0.3544, 0.8693, 0.4732], ["O", 0.5661, 0.0747, 0.5575], ["O", 0.5839, 0.6934, 0.3456], ["O", 0.2236, 0.8115, 0.2541], ["Si", 0.3252, 0.5716, 0.7632], ["O", 0.3909, 0.8291, 0.0888], ["Si", 0.7434, 0.3988, 0.9749], ["O", 0.7209, 0.9331, 0.6644], ["O", 0.8473, 0.2803, 0.4076]]}, "structure_after_r2scan": {"lattice_angstrom": [[11.595, -0.157, 0.006], [-0.157, 11.638, -0.205], [0.006, -0.205, 11.766]], "sites_fractional": [["O", 0.4264, 0.8536, 0.6974], ["O", 0.5265, 0.661, 0.6097], ["O", 0.0468, 0.9136, 0.9248], ["O", 0.4147, 0.1656, 0.6643], ["O", 0.6457, 0.9957, 0.8556], ["O", 0.4134, 0.9976, 0.8716], ["O", 0.2718, 0.5207, 0.8843], ["Zr", 0.1907, 0.8193, 0.4159], ["Si", 0.0081, 0.027, 0.2465], ["O", 0.7894, 0.2758, 0.9156], ["Si", 0.5469, 0.2128, 0.639], ["O", 0.5446, 0.3056, 0.536], ["O", 0.1398, 0.1168, 0.929], ["Zr", 0.0636, 0.6805, 0.665], ["Zr", 0.5436, 0.4889, 0.6019], ["O", 0.7484, 0.3802, 0.1146], ["Si", 0.3382, 0.9241, 0.7781], ["O", 0.0529, 0.6917, 0.867], ["O", 0.8977, 0.7367, 0.0918], ["O", 0.6215, 0.9103, 0.389], ["Si", 0.6703, 0.4059, 0.2251], ["Si", 0.5354, 0.0438, 0.9256], ["Si", 0.2958, 0.4207, 0.9711], ["O", 0.8215, 0.5046, 0.9437], ["O", 0.5992, 0.2937, 0.2664], ["O", 0.2158, 0.6222, 0.7037], ["Si", 0.496, 0.9035, 0.1388], ["O", 0.4145, 0.147, 0.3922], ["O", 0.6206, 0.7791, 0.7839], ["O", 0.4018, 0.3475, 0.9234], ["Si", 0.2561, 0.841, 0.1202], ["O", 0.9791, 0.438, 0.301], ["O", 0.3116, 0.4741, 0.0977], ["O", 0.0157, 0.0599, 0.1127], ["Zr", 0.865, 0.2233, 0.7769], ["O", 0.5441, 0.1815, 0.9228], ["Si", 0.9516, 0.9249, 0.7992], ["O", 0.1873, 0.3311, 0.9652], ["O", 0.1041, 0.9471, 0.4864], ["Si", 0.6951, 0.0539, 0.5903], ["O", 0.7921, 0.7859, 0.2902], ["O", 0.3921, 0.4774, 0.6859], ["O", 0.5784, 0.5073, 0.2092], ["Zr", 0.9456, 0.6129, 0.986], ["Si", 0.8831, 0.1523, 0.4246], ["Si", 0.5209, 0.5762, 0.3177], ["Si", 0.2786, 0.1385, 0.6642], ["O", 0.2605, 0.0077, 0.7059], ["O", 0.8293, 0.8624, 0.8342], ["O", 0.3356, 0.3793, 0.2966], ["Zr", 0.4648, 0.9861, 0.4119], ["O", 0.1127, 0.7022, 0.5082], ["Si", 0.9137, 0.7698, 0.2269], ["Si", 0.1409, 0.2404, 0.8682], ["O", 0.7555, 0.4598, 0.3232], ["O", 0.516, 0.4897, 0.4259], ["O", 0.0232, 0.5307, 0.1012], ["O", 0.3899, 0.6001, 0.2786], ["O", 0.8627, 0.3484, 0.6714], ["O", 0.6031, 0.8258, 0.1755], ["O", 0.1738, 0.7567, 0.0367], ["O", 0.9303, 0.5734, 0.6959], ["Si", 0.0415, 0.5441, 0.2383], ["Si", 0.5003, 0.7387, 0.7207], ["O", 0.0034, 0.1536, 0.4948], ["O", 0.2448, 0.8382, 0.839], ["O", 0.4405, 0.9665, 0.2471], ["O", 0.7091, 0.5042, 0.6426], ["O", 0.9921, 0.8877, 0.2484], ["O", 0.613, 0.406, 0.9414], ["Si", 0.6544, 0.8062, 0.3028], ["Zr", 0.4663, 0.3011, 0.3711], ["O", 0.4216, 0.6658, 0.808], ["O", 0.2194, 0.2265, 0.7547], ["O", 0.9876, 0.6672, 0.281], ["O", 0.0158, 0.2773, 0.8328], ["O", 0.2147, 0.9669, 0.0751], ["O", 0.896, 0.0855, 0.3022], ["Si", 0.106, 0.0223, 0.0159], ["O", 0.9277, 0.0559, 0.7772], ["O", 0.1764, 0.5422, 0.2678], ["Si", 0.1174, 0.0814, 0.4623], ["O", 0.7921, 0.0806, 0.4987], ["Si", 0.8696, 0.4157, 0.3831], ["O", 0.8888, 0.4863, 0.5004], ["O", 0.551, 0.3165, 0.7453], ["O", 0.6857, 0.166, 0.6814], ["O", 0.2206, 0.143, 0.5379], ["O", 0.5435, 0.9979, 0.0516], ["Si", 0.7027, 0.8919, 0.7833], ["Si", 0.3025, 0.4949, 0.2341], ["Si", 0.845, 0.4786, 0.632], ["Si", 0.1377, 0.795, 0.9122], ["O", 0.1202, 0.0771, 0.3199], ["Si", 0.5268, 0.3113, 0.8813], ["O", 0.021, 0.8465, 0.7111], ["O", 0.3414, 0.8795, 0.4637], ["O", 0.5649, 0.0765, 0.5478], ["O", 0.5938, 0.6903, 0.3509], ["O", 0.223, 0.8167, 0.2478], ["Si", 0.3243, 0.5683, 0.7666], ["O", 0.3893, 0.8257, 0.0828], ["Si", 0.7455, 0.392, 0.9784], ["O", 0.7188, 0.9364, 0.6534], ["O", 0.8463, 0.2808, 0.4043]]}, "run_times": ["r²SCAN and HSE06 on the channel in our DFT code, 2 runs (3 to 12 atoms): 8 to 30 s each on 16 vCPUs (AMD EPYC, Intel Xeon).", "melt, quench and vibrations of the glass with PET-MAD, 6 runs (105 atoms): 2,096 to 2,919 s each on 4 vCPUs (AMD EPYC).", "r²SCAN relaxation of the glass in our DFT code, 6 runs (105 atoms): 147 to 298 s each on 16 vCPUs (AMD EPYC, Intel Xeon).", "levels of the glass in our DFT code, once with HSE06 and twice with dielectric-dependent PBE0, 6 runs (105 atoms): 172 to 448 s each on 16 vCPUs (AMD EPYC, Intel Xeon).", "melt and quench of the film with PET-MAD, 16 runs (132 atoms): 1,744 to 2,681 s each on 4 vCPUs (AMD EPYC).", "relaxation of the sheet on the film with PET-MAD and D3, 16 runs (168 atoms): 246 to 754 s each on 4 vCPUs (AMD EPYC, Intel Xeon).", "r²SCAN+rVV10 relaxation of the stack in our DFT code, 16 runs (168 atoms): 66 to 124 s each on 16 vCPUs (AMD EPYC, Intel Xeon)."]}